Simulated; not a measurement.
{"formula": "Y8Se3S4", "space_group": "C2/m", "property": "optical response and colour of a metal", "method": {"name": "r²SCAN", "program": "dft", "known_error": "In our tests on 21 metals, its reflectance near 633 nm missed the measured one by 4 percentage points in the median, but by 19 to 28 in copper, TiN and AuAl₂, and in an earlier test by 38 in VN."}, "notes": ["The spectrum is that of independent particles, without local fields or spin–orbit coupling. The free electrons' damping isn't calculated, but taken as 0.1 eV. The transitions between bands are smeared by 0.1 eV, and their lifetimes, which would smooth peaks and dips, are left out.", "A reflectance is a flat surface's at normal incidence, and the colour is that of its mirror reflection in daylight. They and ε are means over polarisations. The film is free-standing and has that mean ε, and the sunlight is AM1.5G. The sphere is far smaller than the wavelength, and a value for a range is a mean over photon energy.", "The lowest plasmon is taken as the first energy at which ε₁ rises through zero with an ε₂ under 2, or under 5 if that zero is sharp. The strongest peak of energy loss can lie far higher. Over 8 eV ε₁ often grazes zero, so the plasmon can be many eV wide, and another zero could have counted. Its energy hasn't been tested against measurement."], "values": {"unscreened_plasma_energy_of_free_electrons_eV": 2.84, "least_unscreened_plasma_energy_over_polarisations_eV": 2.53, "polarisation_of_plasmon_and_onset": "in the direction in which the crystal conducts best", "lowest_plasmon_eV": 17.05, "interband_onset_eV": null, "reflectance_percent": {"450 nm": 38, "550 nm": 55, "633 nm": 64, "650 nm": 66}, "permittivity_at_633_nm": {"ε1": -7.2, "ε2": 7.3}, "interband_ε2": {"0.5 eV": 77, "0.75 eV": 43, "1 eV": 35, "1.25 eV": 26, "1.5 eV": 15, "2 eV": 6.9, "3 eV": 3.8, "5 eV": 4.2}, "plasmonic_quality_−ε1/ε2_at_633_nm": 1.0, "colour_CIELAB": {"L*": 79, "a*": 1, "b*": 18, "C*": 18}, "sunlight_absorbed_by_an_opaque_piece_percent": 38, "daylight_through_a_10_nm_film_percent": 53, "width_of_hyperbolic_range_eV": 0.0, "absorption_of_a_small_sphere_in_water_um2_per_um3": {"400 to 700 nm": 44, "700 to 1350 nm": 5.8}, "mean_interband_ε2_from_800_to_2500_nm": 35}, "structure": {"cell": {"a": 11.21, "b": 11.224, "c": 7.911, "beta": 134.87}, "sites": [["Y", "4g", 0, 0.2611, 0], ["Y", "4h", 0, 0.2437, 0.5], ["Y", "4i", 0.2521, 0, 0.5171], ["Y", "4i", 0.2527, 0, 0.99], ["Se", "2a", 0, 0, 0], ["Se", "4f", 0.25, 0.25, 0.5], ["S", "2b", 0, 0.5, 0], ["S", "2c", 0, 0, 0.5], ["S", "4e", 0.25, 0.25, 0]], "relaxed_in": "r²SCAN", "starting_structure": "a calculated one from the Alexandria database"}, "ground_state": {"method": "r²SCAN", "program": "dft", "energy_above_hull_meV_per_atom": 27, "magnetic_order": "none"}, "notes_on_the_results": {"notes": ["The free electrons' plasma energy is 2.84 eV (3.3 perpendicular to the bc plane, 2.6 along b and 2.5 along c). The plasmon is given for light polarised in the direction in which the crystal conducts best. That polarisation's ε₁ first rises through zero at 2.97 eV, but with an ε₂ of 3.3 that is too damped to count as a plasmon. With such a loss a zero counts only if its width is under a fifth of its energy, and this one's width is 1.30 eV. The lowest zero that is sharp, or has little loss, is the plasmon at 17.05 eV.", "For light polarised in the direction in which the crystal conducts best, the ε₂ of the transitions between bands is already over 1 at 0.3 eV, the lowest energy that is looked at, so no onset is given. A clear window, in which it stays under 1 just above the plasmon, is looked for only where the plasmon lies under 5 eV.", "Between 0.5 and 5 eV, a small sphere of it in water absorbs with its most prominent peak at 2.68 eV, where its cross-section for each volume is 62 μm² per μm³ and ε is −2.1 + 4.1i for the polarisation that absorbs most. The sphere's plasmon needs ε₁ near −3.5 and a small ε₂.", "From 2.98 eV to 3.31 eV, ε₁ is negative for one polarisation and positive for another, and that is the widest of several such stretches. But to count as hyperbolic it has to be larger in size than ε₂ in both, and no such range is 0.05 eV wide. Within that stretch it comes nearest at 3.16 eV, where ε is −0.92 + 4.1i along c and 0.49 + 3.8i perpendicular to the bc plane."]}, "run_times": {"this_property": ["r²SCAN single point with independent-particle optics (15 atoms, 192 k-points, 96-point k-mesh for the optics, 220 bands, k·p interpolation between the k-points): 60 s on 16 vCPUs (AMD EPYC)."]}}